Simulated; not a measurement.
{"formula": "Ag9AlS6", "space_group": "P1", "property": "effective masses", "method": {"name": "r²SCAN without spin–orbit coupling or phonons, as the bare bands' conductivity masses, averaged over each edge's carriers at 300 K", "program": "The DFT code and BoltzTraP2 26.3.1"}, "notes": ["A carrier's mass is the harmonic mean over directions.", "The distance to the next band is the least at one k-point, among the states within 0.1 eV of the edge.", "Coordinates of k are in the reciprocal axes of the conventional cell.", "The remaining notes are on the crystal's structure and ground state.", "r²SCAN puts Cu's and Ag's filled d levels too high, so such a compound's gap is typically 0.6 to 1.1 eV too narrow, and can close."], "caution": "Some of these results are doubtful; see the notes after them.", "structure": {"cell": {"a": 7.706, "b": 7.653, "c": 7.661, "alpha": 59.17, "beta": 59.29, "gamma": 59.47}, "sites": [["Ag", "1a", 0, 0, 0], ["Ag", "1a", 0.0409, 0.5417, 0.2891], ["Ag", "1a", 0.0156, 0.9469, 0.4994], ["Ag", "1a", -0.0397, 0.4622, 0.7285], ["Ag", "1a", 0.2572, 0.1721, 0.0219], ["Ag", "1a", 0.4985, 0.5232, 0.9798], ["Ag", "1a", 0.3839, 0.5429, 0.5473], ["Ag", "1a", 0.6576, 0.8262, 0.9453], ["Ag", "1a", 0.8025, 0.3699, 0.2205], ["Al", "1a", 0.4961, 0.0123, 0.4496], ["S", "1a", 0.1361, 0.144, 0.5786], ["S", "1a", 0.2686, 0.7735, 0.1964], ["S", "1a", 0.601, 0.1223, 0.0885], ["S", "1a", 0.6101, 0.1422, 0.5645], ["S", "1a", 0.6387, 0.6508, 0.5661], ["S", "1a", 1.0465, 0.5757, 0.9243]], "relaxed_in": "r²SCAN", "starting_structure": "a calculated one from the Materials Project"}, "values": {"electron_mass_mₑ": 0.15, "electron_masses_by_direction_mₑ": {"at 6° from the normal to the ab plane": 0.13, "at 26° from the normal to the bc plane": 0.16, "at 2° from b": 0.18}, "electron_density_of_states_mass_mₑ": 0.14, "effective_density_of_conduction_states_at_300_K_per_cm3": 1.4e+18, "conduction_bottom_at": "Γ", "distance_to_the_next_conduction_band_eV": 2.38, "hole_mass_mₑ": 1.5, "hole_masses_by_direction_mₑ": {"at 8° from the normal to the ab plane": 1.2, "at 3° from [1−10]": 1.5, "at 9° from [110]": 2.2}, "hole_density_of_states_mass_mₑ": 2.4, "effective_density_of_valence_states_at_300_K_per_cm3": 9.3e+19, "valence_top_at": "near k = (0.04, −0.03, 0)", "distance_to_the_next_valence_band_eV": 0.0}, "ground_state": {"method": "r²SCAN", "program": "dft", "energy_above_hull_meV_per_atom": 1, "magnetic_order": "none"}, "notes_on_the_results": {"notes": ["The gap of these bands, 0.47 eV, is well under HSE06's with spin–orbit coupling, 0.96, so a light band's mass is probably too light.", "The remaining notes are on the crystal's structure and ground state.", "The crystal's relaxation moved far from the starting structure."], "on_the_method": {"known_error": "These bands' gap is far from HSE06's, which our tests don't cover, and a light band's mass can then be off by a factor of two or more."}}, "run_times": {"this_property": ["r²SCAN single point with band energies, 6 runs (16 atoms, 4×4×4 k-mesh): from 13 s (bands at 1 k-point) to 52 s (bands at 253 k-points) on 16 vCPUs (AMD EPYC), summing to 3.7 min.", "BoltzTraP2, band interpolation and Boltzmann transport (16 atoms, 6 bands, 625 irreducible k-points): 9 s on 4 vCPUs (AMD EPYC).", "Together these used 60 vCPU-minutes."]}}